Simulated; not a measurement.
{"formula": "CaCo2O2(PO4)2", "space_group": "Fddd", "property": "plasma frequency and Fermi velocity", "method": {"name": "r²SCAN+U (U = 2.3 eV on Co)", "program": "The DFT code and BoltzTraP2 26.3.1", "known_error": "In our tests on 28 metals, its plasma frequencies missed the measured ones by 13% in the median and were mostly too high, most of all in the magnets Fe and FeSn, at 1.7 and 2.6 times the measured."}, "notes": ["BoltzTraP2 interpolated the bands from 313 irreducible k-points. The sums over the Fermi surface are at 300 K, without spin–orbit coupling. The plasma frequency is Drude's, unscreened. All electrons are taken to have one mean free path λ, which isn't calculated. Correlations that make electrons heavier are left out.", "These figures depend on the U, and this method can leave a real Mott insulator metallic.", "These are the figures of the magnetic order that is given, and can change much with that order.", "The remaining notes are on the crystal's structure and ground state.", "r²SCAN+U can choose the wrong magnetic order, or give one to a crystal that really has none."], "caution": "The crystal's structure or ground state is in some doubt; see the notes after the results.", "structure": {"origin_choice": 2, "cell": {"a": 7.339, "b": 11.085, "c": 15.638}, "sites": [["Ca", "8a", 0.125, 0.125, 0.125], ["Co", "16d", 0.5, 0.5, 0.5], ["P", "16g", 0.125, 0.125, 0.3336], ["O", "16g", 0.125, 0.125, 0.5401], ["O", "32h", 0.0443, 0.3733, 0.2231], ["O", "32h", 0.1205, 0.0119, 0.858]], "relaxed_in": "r²SCAN+U (U = 2.3 eV on Co)", "starting_structure": "a calculated one from the Alexandria database"}, "values": {"plasma_frequency_eV": 1.68, "rms_fermi_velocity_1e5_m_per_s": 2.38, "resistivity_times_mean_free_path_1e-16_ohm_m2": 47.8, "lowest_plasma_frequency_eV": 0.81, "highest_plasma_frequency_eV": 2.16, "resistivity_times_mean_free_path_along_best_axis_1e-16_ohm_m2": 35.3, "resistivity_times_mean_free_path_along_worst_axis_1e-16_ohm_m2": 114, "spin_polarisation_of_current_percent": -41}, "ground_state": {"method": "r²SCAN+U", "program": "dft", "energy_above_hull_meV_per_atom": 141, "magnetic_order": "ferromagnetic", "kind_of_order_is_decided_in_this_method": false}, "notes_on_the_results": {"notes": ["The plasma frequency is 2.16 eV along b, 1.78 along a and 0.81 along c, with a root mean square of 1.68.", "The resistivity times λ is 35.3 × 10⁻¹⁶ Ω m² along b, 39.0 along a and 114 along c, with a harmonic mean of 47.8.", "The mean plasma frequency is 0.91 eV for the majority spin and 1.41 eV for the minority spin, which add in squares. In these sums the two spins have 0.15 and 0.05 states per eV and atom, with root-mean-square velocities of 1.51 and 3.88 × 10⁵ m/s. With one relaxation time, the current's spin polarisation is 41%, in favour of the minority spin.", "The remaining notes are on the crystal's structure and ground state.", "The magnetic order is undecided, since the lowest states are too close to rank with confidence.", "The crystal comes out as a metal with its U, which suits insulators: a U favours moments, and an order of charges or orbitals that would open a gap can be missed."]}, "run_times": {"this_property": ["r²SCAN+U single point with band energies, 5 runs (30 atoms, 320 k-points, spin-polarised): from 29 s (bands at 48 k-points) to 5.1 min (bands at 320 k-points) on 16 vCPUs, summing to 10 min.", "BoltzTraP2, band interpolation and Boltzmann transport, 3 runs (30 atoms): from 3 s (11 bands, 48 irreducible k-points) to 4 s (12 bands, 313 irreducible k-points) on 4 vCPUs (Intel Xeon), summing to 10 s.", "Together these used 2.8 vCPU-hours."]}}